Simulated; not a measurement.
{"formula": "CaB3O5(OH)", "space_group": "Pna2_1", "property": "second-order optical susceptibility", "method": {"name": "r²SCAN perturbation theory to third order, for the electrons at low frequency with the ions held", "program": "The DFT code, with our own scripts for the figures over directions", "known_error": "In our tests on 17 crystals with gaps over 1.5 eV in r²SCAN, a main entry was typically 15% from the one measured with infrared light and at worst 3 times it, in NaNO₂, and small entries were far rougher."}, "notes": ["The response has local fields but no excitons, and keeps r²SCAN's own gap, which is about 6.3 eV on its k-mesh, though a mesh can miss the band edges.", "d is half of χ⁽²⁾, in Voigt's notation with x, y and z along a, b and c. Symmetry, and Kleinman's at low frequency, gives the entries that aren't listed, and all change sign in the inverted crystal.", "A powder's d is Kurtz and Perry's root mean square over orientations, which ignores phase matching. The largest d is a size, without its sign.", "Miller's ratio is the powder's d over the cube of the mean linear susceptibility.", "The groups that contain hydrogen are held in one orientation here. In a real crystal such groups often turn or are disordered, which can average their share of the effect away.", "The remaining notes are on the crystal's structure and ground state.", "The gap in r²SCAN is typically 20 to 30% too narrow, by our tests."], "values": {"powder_d_pm_per_V": 0.62, "largest_d_with_pump_and_harmonic_polarised_alike_pm_per_V": 0.88, "light_polarised_for_that_d": "at θ = 59° from z and φ = 90° from x", "d_pm_per_V": {"d32": -0.86, "d33": 0.69, "d31": 0.41}, "refractive_indices_for_light_polarised": {"along a": 1.659, "along b": 1.634, "along c": 1.622}, "miller_ratio_pm_per_V": 0.13}, "measured": ["Measured on CaB3O5(OH) (fabianite, P21/c): refractive index 1.6085 (at 589 nm, least principal value).", "Measured on CaB3O5(OH) (fabianite, P21/c): refractive index 1.65 (at 589 nm, greatest principal value).", "Measured on CaB3O5OH (phase not stated): refractive index 1.637 (at 589 nm, middle principal value).", "Measured on CaB3O5(OH) (fabianite, P21/c): refractive index 1.6375 (at 589 nm, middle principal value).", "Measured on CaB3O5OH (phase not stated): refractive index 1.608 (at 589 nm, least principal value)."], "structure": {"cell": {"a": 13.479, "b": 6.949, "c": 4.387}, "sites": [["Ca", "4a", 0.0949, 0.205, 0], ["H", "4a", 0.0462, 0.483, 0.4731], ["B", "4a", 0.0716, 0.7128, 0.0333], ["B", "4a", 0.1439, 0.8444, 0.5529], ["B", "4a", 0.2309, 0.5946, 0.8373], ["O", "4a", 0.0319, 0.3463, 0.4561], ["O", "4a", 0.0699, 0.7551, 0.3569], ["O", "4a", 0.0966, 0.8801, 0.848], ["O", "4a", 0.1429, 0.5497, 0.9753], ["O", "4a", 0.1774, 0.0278, 0.4202], ["O", "4a", 0.2325, 0.7216, 0.5982]], "relaxed_in": "r²SCAN", "starting_structure": "a calculated one from the Materials Project"}, "ground_state": {"method": "r²SCAN", "program": "dft", "energy_above_hull_meV_per_atom": 0, "magnetic_order": "none"}, "run_times": {"this_property": ["r²SCAN DFPT Raman tensors and χ⁽²⁾ with their ground state (44 atoms, 8 k-points, 54-point k-mesh for the density and further k-points of its own for the field's response): 2.0 min on 16 vCPUs (AMD EPYC)."]}}